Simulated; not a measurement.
{"formula": "TiNiB3", "space_group": "Cmcm", "property": "magnetic ground state among collinear orders", "method": {"name": "r²SCAN", "program": "dft", "known_error": "On metals of V to Ni other than oxides and halides in our tests, it told rightly whether a magnet has a net moment or is an antiferromagnet in 82 of 96, made strong magnets' net moments 14% too large on average, and gave moments to 13 of 22 that have no magnetic order. Its competing phases and elements may have used any of our builds. Put on one zero, their energies agreed within 0.13 meV per atom in nine of ten, but about one magnetic run in fifty ended in another state."}, "notes": ["The moments are spins alone, and a site's is that within a sphere whose radius is about 0.4 of its atom's shortest bond.", "The polarisation is averaged over about 0.1 eV.", "Moments that are too large can reverse the polarisation's sign, as they do in iron.", "In our tests r²SCAN made most magnetic metals' net moments too large, a few by over half. A weak moment can be several times too large, and even a large one may not be real."], "caution": "Some of these results are doubtful; see the notes after them.", "values": {"magnetic_order": "ferromagnetic", "kind_of_order_is_decided_in_this_method": false, "net_moment_μB_per_formula_unit": 0.32, "magnetisation_T": 0.091, "site_moments_μB": {"Ti": 0.04, "Ni": 0.23}, "spin_polarisation_at_fermi_level_percent": 20, "list_of_orders": [{"order": "parallel spins", "energy_meV_per_magnetic_atom": 0}, {"order": "spins opposed in all of the Ni–Ni pairs at 7.43 Å", "energy_meV_per_magnetic_atom": 0.5}, {"order": "no moments", "energy_meV_per_magnetic_atom": 8.1}]}, "structure": {"cell": {"a": 3.148, "b": 17.602, "c": 3}, "sites": [["Ti", "4c", 0, 0.0757, 0.25], ["Ni", "4c", 0, 0.7934, 0.25], ["B", "4c", 0, 0.3751, 0.25], ["B", "4c", 0, 0.475, 0.25], ["B", "4c", 0, 0.6767, 0.25]], "relaxed_in": "r²SCAN", "starting_structure": "a calculated one from the Alexandria database"}, "ground_state": {"method": "r²SCAN", "program": "dft", "energy_above_hull_meV_per_atom": 46}, "notes_on_the_results": {"notes": ["By their coarse meshes of k-points, the list's energies can be several meV off.", "The magnetic order is undecided, since the lowest states are too close to rank with confidence. One of them has opposed spins and no net moment, and the values are for another. DFT often gives a metal weak moments that the real one lacks, so this one's may not be real.", "This is the lowest state found from nine collinear starts. The list's distances and energies, per Ni, are from rougher runs with fewer k-points, on the structure relaxed from parallel spins. With the full k-points, and relaxed only where that promised a gain, the best other state lies 1.1 meV per Ni higher."]}}